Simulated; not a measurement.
{"formula": "Na2O2", "space_group": "P-62m", "property": "surface energy and band edges", "of": {"face": "(1 1 -2 0)", "terminations": ["Na, with 2 Na at 0.31 Å and 6 O at 1.23 Å beneath it as cut", "2 Na, with Na at 0.30 Å and 6 O at 1.13 Å beneath it as cut"]}, "method": {"name": "r²SCAN on a slab, with HSE06 for the band edges that are marked so", "program": "dft", "known_error": "In our tests on ten faces, ionisation energies were on average 0.4 eV off in HSE06 and 0.8 in r²SCAN, and up to 1.1 and 1.7 too low (MgO), and seven faces' affinities 0.3 and 0.4 eV off on average, and up to 0.9 and 1.2; the surface energy is untested."}, "notes": ["The band edges are the crystal's own, and leave out the face's states in the gap, which either side may hold.", "The cut breaks 25.4 Na–O (2.29 to 2.44 Å) bonds per nm², for the two new faces together.", "The slab's two sides differ, so its energy and stress are their means, and any pair of numbers is in the order of the terminations.", "The slab is bare and stoichiometric. A learned potential (PET-OMat) chose its cut and starting positions, from which r²SCAN relaxed it, with its middle held. A reconstruction may have been missed.", "The remaining notes are on the crystal's structure and ground state.", "The gap in r²SCAN is typically 20 to 30% too narrow, by our tests."], "structure": {"cell": {"a": 6.156, "c": 4.435}, "sites": [["Na", "3f", 0.2999, 0, 0], ["Na", "3g", 0.6343, 0, 0.5], ["O", "2e", 0, 0, 0.3289], ["O", "4h", "1/3", "2/3", 0.1732]], "relaxed_in": "r²SCAN", "starting_structure": "a measured one from the Crystallography Open Database", "slab": {"atoms": 72, "thickness_A": 18.5, "surface_cell": {"a": 4.43, "b": 10.66, "gamma": 90.0}}}, "values": {"mean_surface_energy_J_per_m2": 0.63, "ionisation_energy_eV": [2.11, 2.65], "electron_affinity_eV": [-0.39, 0.16], "ionisation_energy_hse06_eV": [2.92, 3.48], "electron_affinity_hse06_eV": [-1.04, -0.47], "filled_surface_states_above_valence_top_eV": 0.14, "mean_tensile_surface_stress_averaged_over_directions_N_per_m": 0.3, "outer_atoms_move_out_from_slab_middle_A": [{"Na": -0.17}, {"Na": -0.25}]}, "ground_state": {"method": "r²SCAN", "program": "dft", "energy_above_hull_meV_per_atom": 0, "magnetic_order": "none"}, "notes_on_the_results": {"notes": ["The slab's lowest empty level lies 0.8 eV below the crystal's conduction band. It isn't counted as a state of the face, since it is bound by under 0.7 eV, if at all, and so probably spreads into the vacuum."]}, "run_times": {"this_property": ["The learned potential PET-OMat, first guess at the structure, which DFT may not use (12 atoms): 10 s on 4 vCPUs (AMD EPYC).", "The learned potential PET-OMat, screening and relaxations of candidate slabs, 3 runs (at most 128 atoms): from 67 s (1 face) to 9.3 min (12 faces) on 16 vCPUs (AMD EPYC), summing to 13 min.", "r²SCAN single point, 8 runs: from 21 s (72 atoms, 6 k-points, cell with vacuum) to 1.7 min (60 atoms, 72 k-points, cell with vacuum) on 16 vCPUs (AMD EPYC), summing to 6.0 min.", "r²SCAN single point, 9 runs: from 8 s (12 atoms, 80 k-points) to 2.2 min (12 atoms, 1,440 k-points) on 4 vCPUs (AMD EPYC), summing to 5.0 min.", "r²SCAN relaxation in a fixed cell, 6 runs (cell with vacuum): from 8 s (24 atoms, 12 k-points, 5 steps) to 85 s (120 atoms, 8 k-points, 5 steps) on 16 vCPUs (AMD EPYC), summing to 3.3 min.", "r²SCAN single point with band energies, 3 runs (cell with vacuum): from 32 s (36 atoms, 20 k-points, bands at 26 k-points) to 2.1 min (120 atoms, 15 k-points, bands at 14 k-points) on 16 vCPUs, summing to 3.6 min.", "r²SCAN single point with band energies (12 atoms, 80 k-points, bands at 1 k-point): 6 s on 4 vCPUs (AMD EPYC).", "HSE06 single point with band energies (12 atoms, 80 k-points, bands at 1 k-point): 11 s on 16 vCPUs (AMD EPYC).", "HSE06 single point, 3 runs (6 k-points, cell with vacuum): from 21 s (24 atoms) to 2.7 min (72 atoms) on 16 vCPUs (AMD EPYC), summing to 4.0 min.", "Together these used 8.4 vCPU-hours.", "These runs were for 4 cuts of its faces together."]}}